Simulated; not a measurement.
{"formula": "MnCrAsO6", "space_group": "P4_2nm", "property": "lattice thermal conductivity", "of": {"temperature_K": 600}, "method": {"name": "the phonons' Boltzmann equation with three-phonon, four-phonon and isotope scattering but none by spins, and wave-like tunnelling between branches, on forces from r²SCAN+U", "program": "The DFT code, phono3py 4.13 and FourPhonon 1.3, with our own scripts for the force constants", "known_error": "In our test of r²SCAN near 300 K on 44 crystals that are bonded in three dimensions, it lay typically 13% above single crystals' measured values and 50% above polycrystals', and one in ten was off by a factor of 2. None of those was a metal or a magnet, or held hydrogen."}, "notes": ["The conductivity is a mean over directions, for the perfect lattice as it is at 0 K, whether or not that survives to this temperature.", "The force constants were fitted to the forces in 78 randomly displaced supercells, with Born charges found by perturbation theory with PBEsol+U, on the crystal as relaxed in that, with a U of 2.8 eV on Cr and 3.9 eV on Mn.", "The forces are those of the ferrimagnetic state that was calculated, at 0 K. Heat that the spins carry is left out, and so is their scattering of phonons. That scattering would lower the lattice's part, above all where the spins are disordered. In our test at 300 K, MnF₂, MnO and MnTe, and NiO and Fe₂O₃ with a U, came out at 0.7 to 1.4 times their measured conductivities, but Cr₂O₃ at 3.4 times.", "The strongest bonds set the cubic forces' share, which says little of a loosely held atom.", "The carriers' medians are weighted by the heat that each mode carries, and that of the free path needn't be the product of the other two. These medians follow whichever modes still carry the heat, so more scattering can raise them.", "Branches are counted from the lowest at each wavevector.", "The phonons' mesh has 405 wavevectors, and a listed mode's share of the heat is that of all its equivalent wavevectors together. The modes nearest Γ also stand for the longer waves that the mesh misses, so their shares, and those of the lowest frequencies, depend on the mesh.", "Tunnelling between branches is in the conductivity, and is left out of the shares of the heat and of the medians.", "The crystal is taken as perfectly ordered, and any mixing of its elements on one kind of site, as in a solid solution, would usually lower the conductivity, and greatly if their masses differ widely.", "An element's sites are numbered in the order in which the structure lists them.", "The heat capacity and the diffusivity too are the vibrations' alone.", "Wavevectors q are in the reciprocal axes of the conventional cell.", "The remaining notes are on the crystal's structure and ground state.", "In our tests on oxides, the gap in r²SCAN with a U missed measured ones by 0.5 eV on average, and was about as often too wide as too narrow.", "r²SCAN+U can choose the wrong magnetic order, or give one to a crystal that really has none."], "values": {"conductivity_W_per_m_K": 17, "conductivity_by_axis_W_per_m_K": {"a": 15, "b": 15, "c": 20}, "isotopically_pure_conductivity_W_per_m_K": 17, "conductivity_in_100_nm_grains_W_per_m_K": 12, "conductivity_by_axis_within_one_100_nm_grain_W_per_m_K": {"a": 11, "b": 11, "c": 13}, "frequency_below_which_heat_is_carried_in_100_nm_grains_cm-1": {"50%": 151, "90%": 327}, "percent_of_heat_by_the_lowest_three_branches_in_100_nm_grains": 59, "lattice_thermal_diffusivity_mm2_per_s": 4.3, "isochoric_heat_capacity_MJ_per_m3_K": 3.95, "heat_carriers": {"median_free_path_nm": 38, "median_speed_km_per_s": 4.6, "median_lifetime_ps": 7.2, "percent_of_heat_capacity_that_carries_half_the_heat": 1.1}, "frequency_below_which_heat_is_carried_cm-1": {"50%": 123, "90%": 285}, "percent_of_heat_by_frequency_cm-1": {"0 to 50": 8, "50 to 100": 28, "100 to 150": 26, "150 to 200": 18, "200 to 250": 6, "250 to 300": 5, "300 to 350": 3, "over 350": 5}, "percent_of_heat_by_branch": {"1": 31, "2": 18, "3": 21, "4": 3, "5": 5, "6": 4, "7 to 54": 18}, "modes_that_carry_the_most_heat": [{"branch": 3, "at": "q = (1/9, 0, 1/5)", "equivalent_wavevectors": 8, "frequency_cm-1": 101, "speed_km_per_s": 8.8, "lifetime_ps": 13, "percent_of_heat": 4.6}, {"branch": 3, "at": "q = (0, 0, 1/5)", "equivalent_wavevectors": 2, "frequency_cm-1": 73, "speed_km_per_s": 9.4, "lifetime_ps": 40, "percent_of_heat": 4.6}, {"branch": 1, "at": "q = (1/9, 0, 0)", "equivalent_wavevectors": 4, "frequency_cm-1": 44, "speed_km_per_s": 5.2, "lifetime_ps": 41, "percent_of_heat": 3.2}, {"branch": 1, "at": "q = (1/9, 0, 1/5)", "equivalent_wavevectors": 8, "frequency_cm-1": 53, "speed_km_per_s": 4.6, "lifetime_ps": 29, "percent_of_heat": 2.9}, {"branch": 3, "at": "q = (1/9, 0, 0)", "equivalent_wavevectors": 4, "frequency_cm-1": 64, "speed_km_per_s": 7.4, "lifetime_ps": 18, "percent_of_heat": 2.9}, {"branch": 5, "at": "q = (1/9, 0, 2/5)", "equivalent_wavevectors": 8, "frequency_cm-1": 161, "speed_km_per_s": 8.7, "lifetime_ps": 7.3, "percent_of_heat": 2.0}, {"branch": 1, "at": "q = (1/9, 1/9, 1/5)", "equivalent_wavevectors": 8, "frequency_cm-1": 56, "speed_km_per_s": 4.6, "lifetime_ps": 22, "percent_of_heat": 2.0}, {"branch": 1, "at": "q = (2/9, 1/9, 1/5)", "equivalent_wavevectors": 16, "frequency_cm-1": 85, "speed_km_per_s": 5.0, "lifetime_ps": 11, "percent_of_heat": 1.9}], "heat_capacity_weighted_anharmonic_linewidth_percent_of_frequency": 1.6, "cubic_forces_at_classical_thermal_displacements_percent_of_harmonic": 17, "four_phonon_percent_of_heat_carrying_phonons_scattering": 5, "tunnelling_percent_of_conductivity": 5}, "structure": {"cell": {"a": 4.422, "c": 8.652}, "sites": [["Mn", "2a", 0, 0, 0], ["Cr", "2a", 0, 0, 0.3294], ["As", "2a", 0, 0, 0.6639], ["O", "4c", 0.1861, 0.1861, 0.8267], ["O", "4c", 0.1942, 0.1942, 0.5061], ["O", "4c", 0.2041, 0.2041, 0.1601]], "relaxed_in": "r²SCAN+U (U = 1.7 eV on Mn and 1 eV on Cr)", "starting_structure": "a calculated one from the Alexandria database"}, "ground_state": {"method": "r²SCAN+U", "program": "dft", "energy_above_hull_meV_per_atom": 1, "magnetic_order": "ferrimagnetic"}, "notes_on_the_results": {"notes": ["The conductivity would be 6% higher without four-phonon scattering, and unchanged in the relaxation-time approximation.", "Our own correction for the longest sound waves, which phono3py's mesh samples poorly, gives 12% of the conductivity.", "The grains' walls are taken to scatter every phonon. The conductivity in grains includes 0.87 W/(m K) of tunnelling, which was calculated again with the walls' scattering added to the modes' widths. The values by axis within one grain include tunnelling.", "Tunnelling isn't calculated again for the mean values without four-phonon scattering and with one isotope of each element, but is held at 0.86 W/(m K).", "By the fitted force constants, the lowest optical mode at Γ is 131 cm⁻¹, moving the atoms mostly perpendicular to c, with 100% of its kinetic energy on O (40% on O3 and 33% on O2); and the lowest mode of the waves that double the cell, at Z, is 94 cm⁻¹, moving the atoms mostly perpendicular to c, with 32% of its kinetic energy on As, 31% on O (12% on O2 and 10% on O3), 20% on Mn and 17% on Cr. A mode can be low because its atoms are heavy, so these shares needn't show which atom is held most loosely.", "A separate calculation of its harmonic spectrum, by frozen waves, found no imaginary mode at its own wavevectors."]}, "run_times": {"this_property": ["Drawing of randomly displaced supercells: 2 s on 4 vCPUs (AMD EPYC).", "r²SCAN+U single point, 82 runs (spin-polarised): from 21 s (54 atoms, 12 k-points) to 2.2 min (90 atoms, 3×3×3 k-mesh) on 16 vCPUs (AMD EPYC), summing to 52 min.", "PBEsol+U single point, 14 runs (18 atoms, spin-polarised): from 10 s (36 k-points, light settings) to 38 s (216 k-points) on 4 vCPUs (AMD EPYC), summing to 4.3 min.", "PBEsol+U search for the lowest filling of the orbitals, 2 runs (18 atoms, 18 k-points, spin-polarised, light settings): 10 to 11 s each on 4 vCPUs (AMD EPYC).", "PBEsol+U relaxation (18 atoms, 100 k-points, spin-polarised, 6 steps): 15 s on 16 vCPUs (AMD EPYC).", "PBEsol+U single point with band energies (18 atoms, 216 k-points, bands at 92 k-points, spin-polarised): 20 s on 16 vCPUs (AMD EPYC).", "PBEsol+U single point with band energies, 2 runs (18 atoms, 216 k-points, spin-polarised): 34 s (bands at 11 k-points) and 37 s (bands at 12 k-points) on 4 vCPUs (AMD EPYC).", "PBEsol+U DFPT permittivity and Born charges with their ground state (18 atoms, 128 k-points, 432-point k-mesh for the density and further k-points of its own for the field's response, spin-polarised): 86 s on 16 vCPUs (AMD EPYC).", "phono3py and FourPhonon, phonon Boltzmann transport with three-phonon scattering and randomly sampled four-phonon processes, after a fit of force constants to given forces (18 atoms, 405 three-phonon q-points): 2.5 min on 16 vCPUs (AMD EPYC).", "Together these used 15 vCPU-hours."]}}